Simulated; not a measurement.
{"formula": "Cu2GaAlTe4", "space_group": "I-42m", "property": "large polarons", "method": {"name": "r²SCAN+rVV10, by Fröhlich's model and Feynman's solution of it, from the band masses, the Born charges and the vibrations at Γ, with the response to a field in r²SCAN", "program": "dft", "known_error": "In our tests on six simple semiconductors and halides, the electrons' coupling lay within 20% of the value that follows from measurements in five (listed by Devreese, arXiv:cond-mat/0004497) and was half of it in CuCl (whose measured phonon we took from memory), and holes, edges of d or f bands and compounds of Pb, Bi or Po weren't tested."}, "notes": ["Spin–orbit coupling is left out. Where an edge is made of the levels of Te, other than s levels, it can change that carrier's mass severalfold, and the other values change with the mass.", "Masses are in electron masses, at the polar phonons' energy from each band edge, and α is the Fröhlich coupling. The model leaves out short-range forces, which can trap a carrier whatever its α.", "Here k is in the reciprocal vectors of the cell that is given.", "The remaining notes are on the crystal's structure and ground state.", "r²SCAN+rVV10 puts Cu's and Ag's filled d levels too high, so such a compound's gap is typically 0.6 to 1.1 eV too narrow, and can close.", "With spin–orbit coupling a gap in r²SCAN+rVV10 is usually too narrow, so it needn't be nearer the real one than the gap without."], "caution": "Some of these results are doubtful; see the notes after them.", "values": {"electron_frohlich_coupling": 0.14, "electron_polaron_binding_meV": 4.0, "electron_polaron_mass_m_e": 0.2, "hole_frohlich_coupling": 0.2, "hole_polaron_binding_meV": 5.7, "hole_polaron_mass_m_e": 0.38, "mean_longitudinal_polar_phonon_meV": 29}, "structure": {"cell": {"a": 5.981, "c": 12.055}, "sites": [["Cu", "4d", 0, 0.5, 0.25], ["Ga", "2a", 0, 0, 0], ["Al", "2b", 0, 0, 0.5], ["Te", "8i", 0.2496, 0.2496, 0.3683]], "relaxed_in": "r²SCAN+rVV10", "starting_structure": "a calculated one from the Alexandria database"}, "ground_state": {"method": "r²SCAN+rVV10", "program": "dft", "energy_above_hull_meV_per_atom": 9, "magnetic_order": "none"}, "notes_on_the_results": {"notes": ["ε∞ is 10.16 and ε₀ is 11.9, and 1/ε∞ − 1/ε₀, as a mean over directions, is 0.0142. The longitudinal polar modes that screen most lie between 22 and 41 meV.", "Electrons, at the zone-boundary point k = (0.5, 0.5, 0): the conductivity mass is 0.20, and α uses ⟨√m⟩² = 0.20. Summed over the polar modes, α is 0.14, and with a mean phonon of 29 meV the length √(ħ/2mω) is 25.7 Å. The polaron is bound by 4.0 meV, and its mass is 0.20. Another valley at Γ, 0.10 eV further from the gap, is left out.", "Holes, at Γ: the conductivity mass is 0.37, and α uses ⟨√m⟩² = 0.40, over 2 bands. Summed over the polar modes, α is 0.20, and with a mean phonon of 29 meV the length √(ħ/2mω) is 18.2 Å. The polaron is bound by 5.7 meV, and its mass is 0.38. With the band's anisotropy, the coupling is taken to add to the polaron's mass as α = 0.23 would in a round band. By direction and band, the masses run from about 0.090 to 2.6 or more, so one mass stands for them only roughly.", "With so narrow a calculated gap, ε∞ and a light band's mass can be far off, and the polarons' values with them."]}, "run_times": {"this_property": ["r²SCAN+rVV10 finite-difference Γ-point phonons with their ground state (8 atoms, 200 k-points): 80 s on 16 vCPUs (AMD EPYC).", "r²SCAN DFPT permittivity and Born charges with their ground state (8 atoms, 200 k-points, further k-points of its own for the field's response): 47 s on 16 vCPUs (AMD EPYC).", "r²SCAN+rVV10 single point with band energies, 4 runs (8 atoms, 147 k-points): from 10 s (bands at 3 k-points) to 20 s (bands at 49 k-points) on 4 vCPUs (AMD EPYC), summing to 62 s.", "Together these used 38 vCPU-minutes."]}}